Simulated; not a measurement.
{"formula": "C9H3F5O2", "space_group": "P-1", "property": "band gap under pressure", "method": {"name": "r²SCAN+rVV10, from cells of slightly less and more volume with the shape and atoms relaxed, at 0 K", "program": "dft", "known_error": "In our tests of r²SCAN on nine mostly stiff crystals without moments, the gap's dE/d ln V was on average 1.0 eV from the measured one and its dE/dP 7 meV per GPa, though a soft crystal's error per GPa can be many times that."}, "notes": ["Its molecules, chains or layers are only weakly bound to one another, so the modulus, and any slope per GPa, is rough.", "The remaining notes are on the crystal's structure and ground state.", "In a crystal of molecules, the gap in r²SCAN+rVV10 was typically 35 to 45% narrower than by G₀W₀ in our tests."], "values": {"gap_slope_with_pressure_meV_per_GPa": -94.6, "gap_slope_with_log_volume_eV": 1.23, "least_direct_gap_slope_with_log_volume_eV": 1.11, "hydrostatic_bulk_modulus_GPa": 13.0}, "structure": {"cell": {"a": 4.268, "b": 7.463, "c": 12.717, "alpha": 94.28, "beta": 92.34, "gamma": 103.95}, "sites": [["C", "2i", 0.004, 0.1153, 0.2907], ["C", "2i", 0.0219, 0.7397, 0.7678], ["C", "2i", 0.0266, 0.2217, 0.9326], ["C", "2i", 0.0503, 0.3968, 0.8845], ["C", "2i", 0.1673, 0.5947, 0.1933], ["C", "2i", 0.1866, 0.4374, 0.2509], ["C", "2i", 0.2464, 0.1406, 0.3702], ["C", "2i", 0.4276, 0.4574, 0.3325], ["C", "2i", 0.4607, 0.3131, 0.391], ["H", "2i", 0.2471, 0.5116, 0.9152], ["H", "2i", 0.2303, 0.1085, 0.037], ["H", "2i", 0.3509, 0.7211, 0.2169], ["O", "2i", 0.1862, 0.9207, 0.0933], ["O", "2i", 0.2573, 0.2325, 0.0068], ["F", "2i", 0.2067, 0.0483, 0.7274], ["F", "2i", 0.2598, 0.7743, 0.843], ["F", "2i", 0.2708, 0.0003, 0.4252], ["F", "2i", 0.3009, 0.6608, 0.5343], ["F", "2i", 0.3611, 0.3797, 0.6441]], "relaxed_in": "r²SCAN+rVV10", "starting_structure": "a measured one from the Crystallography Open Database"}, "ground_state": {"method": "r²SCAN+rVV10", "program": "dft", "energy_above_hull_meV_per_atom": 306, "band_gap_eV": 2.81, "magnetic_order": "none"}, "notes_on_the_results": {"notes": ["With 2% less and more volume (steps of 0.02 in ln V), and the shape and atoms relaxed, the pressure changes by +0.29 and −0.23 GPa, which is a bulk modulus of 13.0 GPa. Each 1% of volume changes a by 0.17%, b by 0.01% and c by 0.74%, and the angles too.", "The r²SCAN+rVV10 gap changes by −25 meV when squeezed and by +25 meV when stretched, so dE/d ln V is 1.23 eV and dE/dP is −94.6 meV per GPa.", "The least direct gap changes by −23 meV when squeezed and by +22 meV when stretched, so its dE/d ln V is 1.11 eV and its dE/dP is −85.2 meV per GPa.", "The remaining notes are on the crystal's structure and ground state.", "Its volume ends 5% smaller than in the measured structure from which it began. The calculation leaves out thermal and zero-point expansion."]}, "run_times": {"this_property": ["r²SCAN+rVV10 relaxation in a fixed cell, 11 runs (38 atoms, 112 k-points): from 11 s (1 step) to 41 s (9 steps) on 16 vCPUs (AMD EPYC), summing to 5.0 min.", "r²SCAN+rVV10 single point with band energies, 3 runs (38 atoms, 30 k-points, bands at 49 k-points): 5 to 6 s each on 16 vCPUs (AMD EPYC), summing to 17 s.", "Together these used 84 vCPU-minutes."]}}